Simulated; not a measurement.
{"formula": "C13H20O4", "space_group": "C2", "property": "band gap", "method": {"name": "HSE06, without phonons or spin–orbit coupling, but for the values that name the coupling", "program": "dft", "known_error": "In our tests on crystals of molecules or rare-gas atoms, HSE06's gap was 2 to 4.6 eV narrower than our G₀W₀'s and 3.8 narrower than one measured band gap, though 0.3 above one edge of absorption."}, "notes": ["Coordinates of k are in the reciprocal axes of the conventional cell."], "structure": {"cell": {"a": 9.904, "b": 8.168, "c": 15.777, "beta": 103.79}, "sites": [["C", "4c", 0.0826, 0, 0.1429], ["C", "4c", 0.1155, 0.5659, 0.8742], ["C", "4c", 0.1809, 0.9061, 0.0997], ["C", "4c", 0.1882, 0.444, 0.0214], ["C", "4c", 0.1957, 0.3578, 0.3351], ["C", "4c", 0.2015, 0.3612, 0.4964], ["C", "4c", 0.2019, 0.3635, 0.6571], ["C", "4c", 0.2106, 0.855, 0.4103], ["C", "4c", 0.213, 0.8363, 0.2511], ["C", "4c", 0.2135, 0.861, 0.5723], ["C", "4c", 0.2115, 0.3397, 0.8221], ["C", "4c", 0.2218, 0.8604, 0.7347], ["C", "4c", 0.2391, 0.5206, 0.9464], ["H", "4c", 0.1213, 0.2685, 0.6437], ["H", "4c", 0.1325, 0.5343, 0.051], ["H", "4c", 0.1222, 0.8121, 0.0575], ["H", "4c", 0.1171, 0.3425, 0.9986], ["H", "4c", 0.1237, 0.4618, 0.3259], ["H", "4c", 0.1301, 0.248, 0.3266], ["H", "4c", 0.1301, 0.2563, 0.4852], ["H", "4c", 0.1354, 0.9558, 0.3992], ["H", "4c", 0.1352, 0.4707, 0.4878], ["H", "4c", 0.1433, 0.7548, 0.5621], ["H", "4c", 0.1459, 0.9694, 0.5636], ["H", "4c", 0.1491, 0.7417, 0.4008], ["H", "4c", 0.1478, 0.4811, 0.6531], ["H", "4c", 0.1498, 0.757, 0.7275], ["H", "4c", 0.1562, 0.7205, 0.2463], ["H", "4c", 0.159, 0.9716, 0.7313], ["H", "4c", 0.1631, 0.2235, 0.8314], ["H", "4c", 0.1998, 0.129, 0.0301], ["H", "4c", 0.209, 0.3541, 0.2001], ["H", "4c", 0.2226, 0.9003, 0.9292], ["O", "4c", 0.0041, 0.0988, 0.891], ["O", "4c", 0.0327, 0.6743, 0.8744], ["O", "4c", 0.1024, 0.4635, 0.8056], ["O", "4c", 0.1078, 0.9645, 0.2283]], "relaxed_in": "r²SCAN+rVV10", "starting_structure": "a measured one from the Crystallography Open Database"}, "values": {"band_gap_eV": 6.6, "gap_type": "indirect", "valence_top_at": "zone-boundary point k = (1, 0, 0)", "conduction_bottom_at": "zone-boundary point k = (0.5, 0.5, −0.5)", "least_direct_gap_eV": 6.63, "least_direct_gap_at": "zone-boundary point k = (0.5, 0.5, 0)", "band_gap_with_spin_orbit_eV": 6.6}, "ground_state": {"method": "r²SCAN+rVV10", "program": "dft", "energy_above_hull_meV_per_atom": 120, "band_gap_eV": 5.25, "magnetic_order": "none"}, "notes_on_the_results": {"notes": ["Spin–orbit coupling doesn't change the gap in r²SCAN on this structure, and so is taken not to change HSE06's.", "The remaining notes are on the crystal's structure and ground state.", "Its volume ends 5% smaller than in the measured structure from which it began. The calculation leaves out thermal and zero-point expansion."]}, "run_times": {"this_property": ["HSE06 single point with band energies (74 atoms, 9 k-points, bands at 5 k-points): 31 s on 16 vCPUs (AMD EPYC).", "r²SCAN single point, 2 runs (74 atoms): 10 s (16 k-points) and 19 s (72 k-points) on 16 vCPUs (AMD EPYC).", "r²SCAN single point with band energies, 3 runs (74 atoms, 16 k-points): from 25 s (bands at 30 k-points) to 33 s (bands at 64 k-points) on 16 vCPUs (AMD EPYC), summing to 86 s.", "r²SCAN+SOC single point with band energies (74 atoms, 16 k-points, with a search for the band edges over many further k-points): 2.0 min on 16 vCPUs (AMD EPYC).", "Together these used 71 vCPU-minutes.", "Of these, the runs added for a study of the band edges with spin–orbit coupling (methods run: r²SCAN, r²SCAN+SOC) used 63 vCPU-minutes.", "A calculation may also rest on runs that weren't added for it."]}}